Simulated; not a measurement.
{"formula": "Ba2ZnS3", "space_group": "Pnma", "property": "electric field gradients and quadrupole couplings", "method": {"name": "r²SCAN+rVV10", "program": "dft", "known_error": "In our tests on 74 crystals, 83 quadrupole couplings of various elements lay typically 10% from the measured ones, and within 25% four times in five, though small ones can be far off."}, "notes": ["The gradients are for atoms at rest. Vzz is the tensor's principal value of largest size. A coupling is the size of eQVzz/h, for the isotope's tabulated quadrupole moment Q (Stone, IAEA, INDC(NDS)-0833, 2021). A site's number counts its element's sites in the structure's order.", "The remaining notes are on the crystal's structure and ground state.", "The gap in r²SCAN+rVV10 is typically 20 to 30% too narrow, by our tests."], "values": {"sites": {"Ba1": {"Vzz_1e21_V_per_m2": -5.11, "asymmetry": 0.32, "isotope": "137Ba", "quadrupole_coupling_size_MHz": 29.1, "highest_NQR_line_MHz": 14.8}, "Ba2": {"Vzz_1e21_V_per_m2": -6.8, "asymmetry": 0.39, "isotope": "137Ba", "quadrupole_coupling_size_MHz": 38.8, "highest_NQR_line_MHz": 19.9}, "Zn": {"Vzz_1e21_V_per_m2": -2.94, "asymmetry": 0.09, "Vzz_axis": "at 32° to its shortest bond (to S)", "isotope": "67Zn", "quadrupole_coupling_size_MHz": 8.66, "highest_NQR_line_MHz": 2.59}, "S1": {"Vzz_1e21_V_per_m2": 6.65, "asymmetry": 0.11, "isotope": "33S", "quadrupole_coupling_size_MHz": 11.2, "highest_NQR_line_MHz": 5.59}, "S2": {"Vzz_1e21_V_per_m2": 6.58, "asymmetry": 0.16, "isotope": "33S", "quadrupole_coupling_size_MHz": 11.0, "highest_NQR_line_MHz": 5.55}, "S3": {"Vzz_1e21_V_per_m2": 8.5, "asymmetry": 0.69, "isotope": "33S", "quadrupole_coupling_size_MHz": 14.3, "highest_NQR_line_MHz": 7.68}}}, "structure": {"cell": {"a": 8.78, "b": 4.242, "c": 16.987}, "sites": [["Ba", "4c", 0.0808, 0.25, 0.2124], ["Ba", "4c", 0.2481, 0.25, 0.9553], ["Zn", "4c", 0.1358, 0.25, 0.6348], ["S", "4c", 0.1813, 0.25, 0.771], ["S", "4c", 0.3714, 0.25, 0.5714], ["S", "4c", 0.491, 0.25, 0.102]], "relaxed_in": "r²SCAN+rVV10", "starting_structure": "a calculated one from the Materials Project"}, "ground_state": {"method": "r²SCAN+rVV10", "program": "dft", "energy_above_hull_meV_per_atom": 0, "magnetic_order": "none"}, "notes_on_the_results": {"notes": ["Among the atoms of Zn, Vzz lies along 2 different directions."]}, "run_times": {"this_property": ["r²SCAN+rVV10 single point with electric field gradients (24 atoms, 72 k-points): 17 s on 16 vCPUs (AMD EPYC)."]}}